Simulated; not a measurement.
{"material": "Sc₂Pt on β-Ga₂O₃(100)", "family": "contacts to zinc oxide and gallium oxide", "design": {"semiconductor": "beta-Ga2O3", "face": "(100)", "contact": "Sc2Pt"}, "name": "Sc₂Pt on β-Ga₂O₃(100)", "semiconductor": "beta-Ga2O3", "semiconductor_face": "(100)", "contact": "Sc2Pt", "contact_structure": "relaxed from COD 2106085", "contact_space_group": "Pnma", "spin": "none, so any magnetic order is left out", "terminating_element": null, "segregated_element": null, "method": "Periodic cells of alternating semiconductor and contact, each with two interfaces and its own orientation of the contact, which takes the strain. The learned potential PET-MAD chose each cell's endings and arrangement. The DFT code then relaxed all but the semiconductor's middle in r²SCAN (PAW, 480 eV). A barrier joins r²SCAN's Fermi level to the bulk's HSE06 band edges through the electrostatic potential in that middle. It and the interface energy are means of the cell's two interfaces. The interface energy is against the bulk semiconductor and the strained contact, whose strain energy is the learned potential's, at the chemical potentials given, which are in the middle of any range that is left free, and against the pure element for any added atoms. That with no reservoir has each cell at the potentials that favour it least, of those that the two crystals allow. A relaxation has settled once its forces are under 0.12 eV/Å and the next step promises under 0.03 eV, or once they are under 0.35 eV/Å and two steps have gained under 0.03 eV.", "check_against_measurements": {"summary": "This method failed its comparison with measurements on such contacts. Against published electron barriers of 28 contacts on ZnO and β-Ga₂O₃, it was 0.57 eV off (root mean square), and 0.28 eV too low on average. The difference between two contacts was 0.75 eV off, which is worse than the 0.25 eV of predicting none, as it makes barriers vary with the metal far more than measured ones do. Compounds and interface energies are unchecked. That comparison came before the search was made to favour stoichiometric faces, and a rerun of most of its cases was still worse than predicting none. The calculated gaps of ZnO and β-Ga₂O₃ are only 2.50 and 4.19 eV, against a measured 3.35 (as quoted in Allen's thesis, University of Canterbury, 2008) and 4.88 (as quoted by Mock et al., Physical Review B 96, 245205, 2017), so hole barriers are probably too low. So these values are this method's, and aren't known to be a real contact's.", "properties": {}}, "notes": ["every interface is clean and at 0 K; the search lets the outer 3 to 4 Å of each crystal mix, which for a reactive metal can take up most or all of the contact, as that may be only 11 Å thick", "the search is short and can miss the lowest arrangement, and the barriers have no image lowering or band bending", "the k-mesh is shifted to leave out the zone's centre, so states at a band's very edge aren't sampled; a negative barrier means that the Fermi level lies in the band, and its size is rough", "in choosing the cells, any more or less O than a stoichiometric face has was priced at whichever end of the semiconductor's range of chemical potentials favours it least"], "caution": "Some of these results are doubtful; see the notes after them.", "electron_barrier_eV": 0.09, "hole_barrier_eV": 4.09, "hse06_band_gap_eV": 4.19, "interface_energy_J_per_m2": -4.59, "interface_energy_with_no_reservoir_J_per_m2": -3.04, "values_are": "means over the cells", "cells_without_a_result": 0, "barrier_standard_error_eV": 0.27, "barrier_standard_error_is": "from the 0.27 eV by which such a contact's cells usually scatter", "chemical_potentials_against_the_elements_eV": {"Ga": -2.61, "O": -1.74, "Sc": -0.81, "Pt": -1.61}, "cells": [{"contact_face": "(110)", "contact_strains_percent": [6.5, 0.9], "area_angstrom2": 70.6, "formula": "Ga72O114Pt16Sc36", "electron_barrier_eV": 0.09, "hole_barrier_eV": 4.09, "interface_energy_J_per_m2": -4.59, "rough_electron_barriers_at_the_semiconductors_upper_and_lower_faces_from_the_field_in_its_middle_eV": [-0.12, 0.31], "k_mesh": [4, 4, 1], "largest_force_eV_per_angstrom": 0.053, "relaxation_settled": true, "thickest_mixed_layer_angstrom": 3.8, "contact_atoms": 52, "contact_atoms_over_3.6_angstrom_from_the_semiconductors": 18, "structure_from_the_learned_potential": {"lattice_angstrom": [[6.077, 5.808, 0.0], [-6.077, 5.808, 0.0], [-2.381, 0.054, 43.324]], "species": ["Pt", "Sc", "Pt", "Sc", "Sc", "Ga", "Pt", "Sc", "Sc", "Pt", "O", "O", "Ga", "Ga", "O", "O", "Sc", "O", "Sc", "Sc", "Sc", "Ga", "O", "O", "O", "O", "O", "O", "O", "O", "O", "O", "O", "Ga", "Ga", "O", "Ga", "Ga", "Ga", "Ga", "Ga", "Ga", "O", "O", "O", "O", "O", "O", "O", "O", "Ga", "Ga", "Ga", "Ga", "Ga", "Ga", "Ga", "Ga", "O", "O", "O", "O", "O", "O", "O", "O", "O", "O", "O", "O", "O", "O", "O", "O", "Ga", "Ga", "Ga", "Ga", "Ga", "Ga", "Ga", "Ga", "O", "O", "O", "O", "O", "O", "O", "O", "Ga", "Ga", "Ga", "Ga", "Ga", "Ga", "Ga", "Ga", "O", "O", "O", "O", "O", "O", "O", "O", "O", "O", "O", "O", "O", "O", "O", "O", "Ga", "Ga", "Ga", "Ga", "Ga", "Ga", "Ga", "Ga", "O", "O", "O", "O", "O", "O", "O", "O", "Ga", "Ga", "Ga", "Ga", "Ga", "Ga", "Ga", "Ga", "O", "O", "O", "O", "O", "O", "O", "O", "O", "O", "O", "O", "O", "O", "O", "O", "Ga", "Ga", "Ga", "Ga", "Ga", "Ga", "Ga", "Ga", "O", "O", "O", "O", "O", "O", "O", "O", "Ga", "Ga", "Ga", "Ga", "Ga", "Ga", "Ga", "O", "Ga", "O", "O", "O", "O", "O", "O", "O", "O", "O", "O", "O", "Sc", "O", "Sc", "Sc", "O", "Sc", "O", "O", "Sc", "Sc", "Sc", "O", "Ga", "Pt", "Pt", "Ga", "Ga", "Sc", "Ga", "Pt", "Sc", "Pt", "Sc", "Sc", "Sc", "Pt", "Pt", "Sc", "Sc", "Sc", "Sc", "Pt", "Pt", "Sc", "Sc", "Sc", "Sc", "Pt", "Pt", "Sc", "Sc", "Sc", "Sc", "Pt", "Pt", "Sc", "Sc", "Sc"], "cartesian_positions_angstrom": [[-3.151, 5.188, -17.986], [2.396, 5.6, -17.567], [-1.584, 9.536, -17.584], [-0.574, 4.005, -16.644], [2.604, 8.576, -16.291], [0.381, 10.345, -16.126], [4.243, 6.039, -15.795], [-2.991, 5.953, -15.512], [2.716, 3.439, -15.402], [0.862, 5.754, -15.266], [-2.082, 3.931, -15.296], [-4.26, 7.514, -15.296], [-0.136, 8.029, -14.846], [2.832, 7.063, -13.942], [-3.113, 5.69, -13.494], [-0.158, 8.841, -13.004], [-1.476, 4.244, -13.295], [2.888, 3.302, -13.382], [1.484, 10.033, -13.154], [1.454, 1.52, -13.233], [4.597, 4.689, -13.042], [1.51, 4.706, -13.002], [-5.876, 5.787, -13.072], [-2.996, 2.889, -12.893], [0.107, 3.033, -12.849], [3.039, 5.857, -12.56], [-1.492, 4.323, -11.125], [1.616, 1.603, -11.068], [1.534, 10.007, -11.039], [1.542, 4.236, -11.016], [-1.532, 10.025, -10.972], [-1.581, 7.433, -10.968], [1.456, 7.412, -10.937], [3.019, 8.564, -10.862], [-0.032, 2.916, -10.852], [-1.481, 1.662, -10.869], [3.067, 2.886, -10.692], [-0.045, 8.586, -10.866], [-4.542, 5.79, -10.046], [-1.531, 5.832, -10.03], [4.562, 5.852, -9.995], [1.521, 5.835, -9.993], [0.032, 0.038, -9.024], [-3.046, 5.85, -9.012], [-0.015, 5.822, -9.007], [3.039, 5.829, -8.994], [0.029, 2.934, -8.935], [-3.04, 2.933, -8.945], [3.026, 2.919, -8.837], [-0.017, 8.723, -8.925], [-1.517, 2.925, -7.89], [1.516, 8.734, -7.882], [1.495, 2.936, -7.801], [-1.498, 8.737, -7.818], [-3.039, 5.73, -7.036], [0.008, 11.556, -7.037], [-0.008, 5.748, -7.033], [3.04, 5.755, -7.028], [-1.519, 4.529, -7.012], [1.515, 4.552, -6.974], [-4.558, 4.532, -7.01], [4.566, 4.551, -6.996], [4.565, 7.152, -6.922], [-4.563, 7.14, -6.892], [1.521, 7.151, -6.914], [-1.52, 7.139, -6.896], [-3.039, 5.958, -5.07], [-0.002, 0.154, -5.066], [0.0, 5.962, -5.064], [3.043, 5.966, -5.065], [-3.038, 8.578, -4.931], [0.0, 2.77, -4.931], [0.0, 8.578, -4.931], [3.038, 8.578, -4.931], [-1.519, 7.369, -4.864], [1.519, 1.561, -4.864], [1.519, 7.369, -4.864], [-1.519, 1.561, -4.864], [-3.038, 4.38, -4.054], [0.0, 10.188, -4.054], [0.0, 4.38, -4.054], [3.038, 4.38, -4.054], [-1.519, 4.423, -3.02], [-4.557, 4.423, -3.02], [1.519, 4.423, -3.02], [4.557, 4.423, -3.02], [-1.519, 7.234, -2.931], [-4.557, 7.234, -2.931], [1.519, 7.234, -2.931], [4.557, 7.234, -2.931], [0.0, 7.276, -1.897], [-3.038, 7.276, -1.897], [3.038, 7.276, -1.897], [0.0, 1.469, -1.897], [-1.519, 4.288, -1.087], [1.519, 10.096, -1.087], [1.519, 4.288, -1.087], [-1.519, 10.096, -1.087], [0.0, 3.079, -1.02], [-3.038, 3.079, -1.02], [3.038, 3.079, -1.02], [0.0, 8.886, -1.02], [0.0, 5.69, -0.913], [-3.038, 5.69, -0.913], [3.038, 5.69, -0.913], [0.0, 11.498, -0.913], [-1.519, 4.504, 0.913], [-4.557, 4.504, 0.913], [1.519, 4.504, 0.913], [4.557, 4.504, 0.913], [-1.519, 7.116, 1.02], [-4.557, 7.116, 1.02], [1.519, 7.116, 1.02], [4.557, 7.116, 1.02], [0.0, 5.907, 1.087], [-3.038, 5.907, 1.087], [3.038, 5.907, 1.087], [0.0, 0.099, 1.087], [-1.519, 2.918, 1.897], [1.519, 8.726, 1.897], [1.519, 2.918, 1.897], [-1.519, 8.726, 1.897], [0.0, 2.961, 2.931], [-3.038, 2.961, 2.931], [3.038, 2.961, 2.931], [0.0, 8.769, 2.931], [0.0, 5.772, 3.02], [-3.038, 5.772, 3.02], [3.038, 5.772, 3.02], [0.0, 11.58, 3.02], [1.519, 5.814, 4.054], [-1.519, 5.814, 4.054], [4.557, 5.814, 4.054], [-4.557, 5.814, 4.054], [0.0, 2.826, 4.864], [3.038, 8.634, 4.864], [-3.038, 8.634, 4.864], [0.0, 8.634, 4.864], [1.519, 1.616, 4.931], [-1.519, 1.616, 4.931], [-1.519, 7.424, 4.931], [1.519, 7.424, 4.931], [1.518, 4.237, 5.075], [-1.517, 4.238, 5.074], [-1.518, 10.043, 5.075], [1.518, 10.044, 5.073], [-3.038, 3.045, 6.908], [-0.008, 3.046, 6.909], [3.036, 3.049, 6.909], [0.005, 8.853, 6.911], [3.039, 5.657, 7.028], [-3.044, 5.651, 7.02], [-0.004, 11.462, 7.03], [0.002, 5.652, 7.049], [-4.56, 4.445, 7.035], [1.519, 4.45, 7.032], [4.557, 4.447, 7.032], [-1.524, 4.45, 7.034], [0.014, 7.276, 7.877], [3.044, 7.273, 7.866], [-0.013, 1.466, 7.862], [-3.048, 7.27, 7.854], [-1.525, 7.287, 8.914], [1.505, 1.47, 8.926], [1.541, 7.315, 8.958], [4.552, 7.305, 8.96], [1.52, 4.322, 9.0], [1.523, 10.131, 9.016], [-1.508, 10.149, 9.002], [-1.537, 4.311, 9.014], [-3.044, 4.309, 10.024], [3.044, 4.28, 9.992], [-0.002, 4.414, 9.99], [0.003, 10.232, 10.012], [-1.522, 7.267, 10.816], [1.516, 1.481, 10.83], [1.498, 7.234, 10.864], [-0.004, 6.0, 10.915], [4.574, 7.25, 10.863], [-3.043, 8.511, 10.945], [-0.003, 8.649, 11.038], [-3.076, 5.882, 11.051], [3.066, 5.876, 11.034], [0.002, 0.184, 11.015], [3.054, 8.585, 11.117], [-0.009, 2.846, 11.062], [-1.438, 7.148, 12.823], [1.409, 1.425, 12.949], [1.578, 7.266, 12.893], [4.557, 7.296, 12.972], [-0.154, 8.791, 13.141], [1.314, 4.584, 13.136], [-3.036, 5.979, 13.15], [3.025, 5.575, 13.133], [1.507, 10.201, 13.335], [0.135, 3.043, 13.157], [4.705, 4.521, 13.362], [-1.552, 4.4, 13.402], [3.023, 8.742, 13.364], [0.007, 0.109, 13.709], [-0.014, 5.976, 13.865], [-0.065, 7.776, 14.858], [-4.023, 5.459, 15.997], [1.914, 4.744, 15.873], [-0.185, 0.964, 16.355], [3.291, 7.01, 16.067], [-0.298, 3.503, 16.251], [-0.444, 7.957, 16.709], [4.254, 4.8, 16.864], [2.04, 8.92, 16.977], [2.281, 2.323, 17.161], [-1.753, 5.664, 17.084], [0.891, 5.215, 18.166], [-5.306, 5.252, 18.415], [-2.009, 3.444, 18.542], [0.353, 2.125, 19.173], [4.576, 3.606, 19.052], [1.124, 8.161, 19.402], [4.12, 6.266, 19.969], [-1.94, 6.577, 19.616], [2.31, 3.489, 20.465], [0.665, 5.84, 20.808], [-3.56, 4.134, 20.812], [1.082, 0.71, 21.368], [-0.901, 3.449, 21.538], [-0.586, 9.485, 21.54], [2.308, 7.504, 22.22], [4.649, 6.041, 22.695], [2.728, 2.206, 22.897], [-1.058, 6.483, 22.878], [1.711, 4.671, 23.264], [-3.83, 4.524, 23.536], [0.355, 1.922, 24.378], [-1.402, 3.954, 24.266], [0.781, 7.926, 24.416], [4.575, 3.76, 24.363], [3.315, 6.785, 25.224], [-2.931, 7.053, 25.715]]}, "structure_relaxed_in_r2scan": {"lattice_angstrom": [[6.077, 5.808, 0.0], [-6.077, 5.808, 0.0], [-2.413, 0.059, 43.301]], "species": ["Pt", "Sc", "Pt", "Sc", "Sc", "Ga", "Pt", "Sc", "Sc", "Pt", "O", "O", "Ga", "Ga", "O", "O", "Sc", "O", "Sc", "Sc", "Sc", "Ga", "O", "O", "O", "O", "O", "O", "O", "O", "O", "O", "O", "Ga", "Ga", "O", "Ga", "Ga", "Ga", "Ga", "Ga", "Ga", "O", "O", "O", "O", "O", "O", "O", "O", "Ga", "Ga", "Ga", "Ga", "Ga", "Ga", "Ga", "Ga", "O", "O", "O", "O", "O", "O", "O", "O", "O", "O", "O", "O", "O", "O", "O", "O", "Ga", "Ga", "Ga", "Ga", "Ga", "Ga", "Ga", "Ga", "O", "O", "O", "O", "O", "O", "O", "O", "Ga", "Ga", "Ga", "Ga", "Ga", "Ga", "Ga", "Ga", "O", "O", "O", "O", "O", "O", "O", "O", "O", "O", "O", "O", "O", "O", "O", "O", "Ga", "Ga", "Ga", "Ga", "Ga", "Ga", "Ga", "Ga", "O", "O", "O", "O", "O", "O", "O", "O", "Ga", "Ga", "Ga", "Ga", "Ga", "Ga", "Ga", "Ga", "O", "O", "O", "O", "O", "O", "O", "O", "O", "O", "O", "O", "O", "O", "O", "O", "Ga", "Ga", "Ga", "Ga", "Ga", "Ga", "Ga", "Ga", "O", "O", "O", "O", "O", "O", "O", "O", "Ga", "Ga", "Ga", "Ga", "Ga", "Ga", "Ga", "O", "Ga", "O", "O", "O", "O", "O", "O", "O", "O", "O", "O", "O", "Sc", "O", "Sc", "Sc", "O", "Sc", "O", "O", "Sc", "Sc", "Sc", "O", "Ga", "Pt", "Pt", "Ga", "Ga", "Sc", "Ga", "Pt", "Sc", "Pt", "Sc", "Sc", "Sc", "Pt", "Pt", "Sc", "Sc", "Sc", "Sc", "Pt", "Pt", "Sc", "Sc", "Sc", "Sc", "Pt", "Pt", "Sc", "Sc", "Sc", "Sc", "Pt", "Pt", "Sc", "Sc", "Sc"], "cartesian_positions_angstrom": [[-3.008, 5.196, -17.988], [2.404, 5.584, -17.515], [-1.519, 9.506, -17.551], [-0.548, 3.947, -16.593], [2.593, 8.599, -16.265], [0.368, 10.36, -16.068], [4.268, 6.047, -15.755], [-2.926, 5.948, -15.491], [2.809, 3.404, -15.367], [0.816, 5.752, -15.204], [-2.078, 3.9, -15.244], [-4.181, 7.504, -15.228], [-0.198, 7.994, -14.783], [2.816, 7.05, -13.928], [-3.108, 5.672, -13.456], [-0.177, 8.873, -12.904], [-1.466, 4.233, -13.294], [2.863, 3.311, -13.289], [1.489, 10.039, -13.15], [1.475, 1.514, -13.231], [4.595, 4.742, -13.052], [1.493, 4.731, -12.988], [-5.856, 5.79, -12.947], [-3.002, 2.889, -12.844], [0.082, 2.994, -12.802], [3.038, 5.876, -12.491], [-1.499, 4.315, -11.076], [1.618, 1.613, -11.016], [1.55, 10.014, -10.996], [1.526, 4.232, -10.962], [-1.544, 10.03, -10.927], [-1.592, 7.441, -10.921], [1.448, 7.435, -10.872], [3.017, 8.583, -10.867], [-0.03, 2.908, -10.852], [-1.488, 1.677, -10.793], [3.061, 2.91, -10.713], [-0.057, 8.604, -10.906], [-4.547, 5.799, -10.042], [-1.537, 5.836, -10.021], [4.549, 5.847, -9.993], [1.516, 5.84, -9.992], [0.024, 0.039, -8.994], [-3.051, 5.845, -8.975], [-0.02, 5.824, -8.974], [3.03, 5.83, -8.957], [0.025, 2.937, -8.897], [-3.043, 2.938, -8.91], [3.023, 2.922, -8.824], [-0.022, 8.729, -8.906], [-1.52, 2.929, -7.887], [1.507, 8.74, -7.889], [1.499, 2.942, -7.804], [-1.503, 8.742, -7.831], [-3.042, 5.726, -7.041], [0.006, 11.552, -7.046], [-0.01, 5.745, -7.038], [3.036, 5.751, -7.03], [-1.522, 4.524, -6.963], [1.512, 4.546, -6.925], [-4.563, 4.526, -6.962], [4.562, 4.545, -6.95], [4.563, 7.155, -6.883], [-4.564, 7.146, -6.86], [1.516, 7.156, -6.878], [-1.522, 7.144, -6.864], [-3.04, 5.966, -5.036], [-0.004, 0.162, -5.033], [-0.003, 5.971, -5.031], [3.04, 5.973, -5.033], [-3.038, 8.578, -4.931], [0.0, 2.77, -4.931], [0.0, 8.578, -4.931], [3.038, 8.578, -4.931], [-1.519, 7.369, -4.864], [1.519, 1.561, -4.864], [1.519, 7.369, -4.864], [-1.519, 1.561, -4.864], [-3.038, 4.38, -4.054], [0.0, 10.188, -4.054], [0.0, 4.38, -4.054], [3.038, 4.38, -4.054], [-1.519, 4.423, -3.02], [-4.557, 4.423, -3.02], [1.519, 4.423, -3.02], [4.557, 4.423, -3.02], [-1.519, 7.234, -2.931], [-4.557, 7.234, -2.931], [1.519, 7.234, -2.931], [4.557, 7.234, -2.931], [0.0, 7.276, -1.897], [-3.038, 7.276, -1.897], [3.038, 7.276, -1.897], [0.0, 1.469, -1.897], [-1.519, 4.288, -1.087], [1.519, 10.096, -1.087], [1.519, 4.288, -1.087], [-1.519, 10.096, -1.087], [0.0, 3.079, -1.02], [-3.038, 3.079, -1.02], [3.038, 3.079, -1.02], [0.0, 8.886, -1.02], [0.0, 5.69, -0.913], [-3.038, 5.69, -0.913], [3.038, 5.69, -0.913], [0.0, 11.498, -0.913], [-1.519, 4.504, 0.913], [-4.557, 4.504, 0.913], [1.519, 4.504, 0.913], [4.557, 4.504, 0.913], [-1.519, 7.116, 1.02], [-4.557, 7.116, 1.02], [1.519, 7.116, 1.02], [4.557, 7.116, 1.02], [0.0, 5.907, 1.087], [-3.038, 5.907, 1.087], [3.038, 5.907, 1.087], [0.0, 0.099, 1.087], [-1.519, 2.918, 1.897], [1.519, 8.726, 1.897], [1.519, 2.918, 1.897], [-1.519, 8.726, 1.897], [0.0, 2.961, 2.931], [-3.038, 2.961, 2.931], [3.038, 2.961, 2.931], [0.0, 8.769, 2.931], [0.0, 5.772, 3.02], [-3.038, 5.772, 3.02], [3.038, 5.772, 3.02], [0.0, 11.58, 3.02], [1.519, 5.814, 4.054], [-1.519, 5.814, 4.054], [4.557, 5.814, 4.054], [-4.557, 5.814, 4.054], [0.0, 2.826, 4.864], [3.038, 8.634, 4.864], [-3.038, 8.634, 4.864], [0.0, 8.634, 4.864], [1.519, 1.616, 4.931], [-1.519, 1.616, 4.931], [-1.519, 7.424, 4.931], [1.519, 7.424, 4.931], [1.515, 4.229, 5.043], [-1.519, 4.23, 5.044], [-1.519, 10.036, 5.042], [1.516, 10.036, 5.042], [-3.038, 3.042, 6.871], [-0.009, 3.041, 6.876], [3.032, 3.046, 6.869], [0.004, 8.848, 6.877], [3.037, 5.666, 6.969], [-3.046, 5.659, 6.967], [-0.007, 11.468, 6.982], [0.0, 5.659, 6.991], [-4.561, 4.449, 7.037], [1.518, 4.452, 7.034], [4.553, 4.45, 7.034], [-1.526, 4.454, 7.04], [0.009, 7.267, 7.88], [3.043, 7.267, 7.864], [-0.017, 1.459, 7.873], [-3.057, 7.266, 7.857], [-1.532, 7.284, 8.88], [1.503, 1.47, 8.904], [1.538, 7.31, 8.92], [4.546, 7.301, 8.931], [1.52, 4.324, 8.964], [1.522, 10.13, 8.975], [-1.524, 10.148, 8.963], [-1.54, 4.314, 8.979], [-3.049, 4.292, 10.02], [3.036, 4.284, 9.996], [-0.003, 4.39, 9.985], [-0.005, 10.22, 9.987], [-1.534, 7.244, 10.817], [1.505, 1.47, 10.858], [1.503, 7.231, 10.865], [-0.007, 6.006, 10.83], [4.567, 7.251, 10.885], [-3.047, 8.499, 10.9], [-0.023, 8.641, 10.984], [-3.079, 5.876, 11.002], [3.057, 5.872, 11.004], [-0.007, 0.185, 10.928], [3.045, 8.562, 11.06], [-0.009, 2.837, 11.029], [-1.445, 7.125, 12.779], [1.4, 1.4, 12.892], [1.547, 7.272, 12.831], [4.559, 7.288, 12.907], [-0.164, 8.79, 13.117], [1.298, 4.588, 13.086], [-3.041, 5.922, 13.164], [3.023, 5.578, 13.167], [1.513, 10.17, 13.306], [0.124, 3.043, 13.2], [4.712, 4.532, 13.352], [-1.556, 4.38, 13.39], [3.009, 8.693, 13.487], [0.014, 0.107, 13.769], [-0.013, 5.974, 13.868], [-0.088, 7.792, 14.822], [-3.913, 5.606, 16.001], [1.883, 4.772, 15.848], [-0.218, 0.937, 16.303], [3.237, 7.011, 15.912], [-0.231, 3.443, 16.289], [-0.312, 7.963, 16.689], [4.25, 4.865, 16.901], [2.137, 8.991, 16.947], [2.422, 2.407, 17.237], [-1.668, 5.691, 17.1], [0.918, 5.154, 18.186], [-5.232, 5.338, 18.427], [-1.977, 3.486, 18.584], [0.411, 2.177, 19.175], [4.586, 3.6, 19.024], [1.137, 8.199, 19.391], [4.161, 6.293, 19.956], [-1.909, 6.589, 19.651], [2.346, 3.512, 20.535], [0.645, 5.84, 20.764], [-3.568, 4.17, 20.793], [1.102, 0.742, 21.396], [-0.94, 3.434, 21.578], [-0.58, 9.509, 21.561], [2.251, 7.454, 22.146], [4.65, 6.097, 22.674], [2.775, 2.223, 22.924], [-1.034, 6.486, 22.884], [1.681, 4.64, 23.302], [-3.796, 4.438, 23.517], [0.338, 1.915, 24.371], [-1.395, 3.936, 24.286], [0.755, 7.904, 24.416], [4.594, 3.812, 24.396], [3.241, 6.865, 25.14], [-2.957, 7.001, 25.7]]}}], "notes_on_the_results": {"notes": ["in cell 1 one or more of the contact's atoms have at least four O neighbours, as in their oxide, which the mixed layer's thickness can miss; the barrier is that of this reacted interface", "in cell 1 the two interfaces together hold much more O than the semiconductor's formula gives, as the search could add and remove atoms; a real contact with less O to draw on could have another barrier", "at electron barriers under 0.31 eV the Fermi level is inside r²SCAN's own conduction band, whose electrons may hold the barrier up", "in its cell the two crystals have mixed, so the interface isn't abrupt: the barrier there is that of the mixed layer found, and not of the contact's own crystal and face, and the interface energy includes the heat of that reaction, as far as this thin cell and short search let it go", "the search could add or remove atoms at the chemical potentials given, as if from a reservoir, and the interface energy includes what that gained; had the two crystals been their only source, with pure elements left over, the same cells would give −3.04 J/m², or less if those elements reacted in turn", "the valence edge is the highest level on the k-mesh, without spin–orbit coupling, so the gap and the hole barrier may be a little over this method's converged values"]}, "run_times": ["structure search with the learned potential PET-MAD, 2 runs (231 to 238 atoms): 831 to 928 s each on 16 vCPUs (AMD EPYC).", "r²SCAN relaxation (238 atoms): 423 s on 16 vCPUs (AMD EPYC).", "r²SCAN single point (238 atoms): 1,469 s on 60 vCPUs (Intel Xeon)."]}